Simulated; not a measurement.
{"formula": "VTe3", "space_group": "P2_1/m", "property": "band gap", "method": {"name": "HSE06, without phonons or spin–orbit coupling", "program": "dft", "known_error": "In our tests HSE06 left no gap in two magnets that are measured to have one of about 1 eV or more."}, "notes": ["The calculation keeps the crystal's symmetry, so it could miss a gap that needs orbitals or charges to order, or atoms to pair.", "The remaining notes are on the crystal's structure and ground state.", "A non-collinear magnetic order, of which none was calculated, may be lower.", "r²SCAN+rVV10 can give a metal moments that are too large, or that the real one lacks, and can choose the wrong order."], "caution": "The crystal's structure or ground state is in some doubt; see the notes after the results.", "structure": {"cell": {"a": 6.096, "b": 3.679, "c": 10.143, "beta": 101.05}, "sites": [["V", "2e", 0.2575, 0.25, 0.3341], ["Te", "2e", 0.051, 0.25, 0.7972], ["Te", "2e", 0.6297, 0.25, 0.8517], ["Te", "2e", 0.707, 0.25, 0.4577]], "relaxed_in": "r²SCAN+rVV10", "starting_structure": "a calculated one from the Alexandria database"}, "values": {"band_gap_eV": 0.0}, "ground_state": {"method": "r²SCAN+rVV10", "program": "dft", "energy_above_hull_meV_per_atom": 135, "band_gap_eV": 0.0, "band_gap_with_spin_orbit_eV": 0.0, "magnetic_order": "antiferromagnetic"}, "notes_on_the_results": {"notes": ["The remaining notes are on the crystal's structure and ground state.", "Started from a learned potential's guess instead, DFT relaxes the crystal into another form, with space group P-1 and 28.48 Å³ per atom, which is 17 meV per atom lower.", "Another structure of this formula, one built by analogy with a form of CrTe₃, in space group P2_1/c, lies 78 meV per atom below the crystal.", "In its magnetic order, a distortion shifts atoms by up to 0.01 Å, which is averaged out in the structure that is given."]}, "run_times": {"this_property": ["HSE06 single point with band energies, 2 runs (16 atoms, 32 k-points, bands at 7 k-points, spin-polarised): 53 to 63 s each on 32 vCPUs (AMD EPYC).", "PBEsol+U single point, 6 runs (16 atoms, 8 k-points, spin-polarised): 10 to 19 s each on 4 vCPUs, summing to 82 s.", "PBEsol+U search for the lowest filling of the orbitals (16 atoms, 8 k-points, spin-polarised, light settings): 54 s on 4 vCPUs (AMD EPYC).", "Together these used 71 vCPU-minutes."]}}